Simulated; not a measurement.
{"formula": "Na6AgF12", "space_group": "R-3", "property": "electric field gradients and quadrupole couplings", "method": {"name": "r²SCAN", "program": "dft", "known_error": "In our tests on 74 crystals, none a known magnet or with a U, 83 quadrupole couplings lay typically 10% from the measured ones, but small ones can be far off, and in four salts with nearly degenerate d orbitals Fe's Mössbauer splittings were mostly 1.6 to 3 times too large."}, "notes": ["The gradients are for atoms at rest. Vzz is the tensor's principal value of largest size. A coupling is the size of eQVzz/h, for the isotope's tabulated quadrupole moment Q (Stone, IAEA, INDC(NDS)-0833, 2021). A site's number counts its element's sites in the structure's order.", "The gradients are those of the magnetic state, whose order, uneven filling of the orbitals or slight distortion can give a site a gradient or an asymmetry that the structure's symmetry forbids. Where it makes a site's atoms differ, the largest is given. An NQR line leaves out the hyperfine field of that order, which would split it.", "The remaining notes are on the crystal's structure and ground state.", "Without a U, r²SCAN can turn an insulating oxide or halide with moments into a metal.", "r²SCAN can give a metal moments that are too large, or that the real one lacks, and can choose the wrong order."], "caution": "Some of these results are doubtful; see the notes after them.", "values": {"sites": {"Na": {"Vzz_1e21_V_per_m2": 0.97, "asymmetry": 0.12, "Vzz_axis": "at 78° to its shortest bond (to F)", "isotope": "23Na", "quadrupole_coupling_size_MHz": 2.43, "highest_NQR_line_MHz": 1.22}, "Ag": {"Vzz_1e21_V_per_m2": 0.55, "asymmetry": 0.0}, "F1": {"Vzz_1e21_V_per_m2": 25.5, "asymmetry": 0.09}, "F2": {"Vzz_1e21_V_per_m2": 12.8, "asymmetry": 0.09}}}, "structure": {"cell": {"a": 9.932, "c": 9.17}, "sites": [["Na", "18f", 0.0823, 0.2753, 0.6548], ["Ag", "3a", 0, 0, 0], ["F", "18f", 0.081, 0.2482, 0.3905], ["F", "18f", 0.0425, 0.1989, 0.8885]], "relaxed_in": "r²SCAN", "starting_structure": "a calculated one from the Alexandria database"}, "ground_state": {"method": "r²SCAN", "program": "dft", "energy_above_hull_meV_per_atom": 44, "magnetic_order": "ferromagnetic", "kind_of_order_is_decided_in_this_method": false}, "notes_on_the_results": {"notes": ["Among the atoms of Na, Vzz lies along 3 different directions.", "At Ag, F1 and F2, a coarser mesh of k-points may change the gradient by up to a quarter, or by 0.04 × 10²¹ V/m² where it is small.", "The remaining notes are on the crystal's structure and ground state.", "The magnetic order is undecided, since the lowest states are too close to rank with confidence."]}, "run_times": {"this_property": ["r²SCAN single point with electric field gradients, 2 runs (19 atoms, spin-polarised): 39 s (325 k-points) and 86 s (800 k-points) on 16 vCPUs (Intel Xeon)."]}}